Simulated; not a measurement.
{"formula": "Cu2Ti3Sb(PO4)6", "space_group": "R3", "property": "effective masses", "method": {"name": "r²SCAN+U without spin–orbit coupling or phonons, as the bare bands' conductivity masses, averaged over each edge's carriers at 300 K", "program": "The DFT code and BoltzTraP2 26.3.1"}, "notes": ["A carrier's mass is the harmonic mean over directions.", "The distance to the next band is the least at one k-point, among the states within 0.1 eV of the edge.", "A density-of-states mass is that of one band with both spins which would hold as many carriers.", "Spin–orbit coupling on its heavy atoms can change the masses markedly.", "The moments are held in their order, which a real crystal may have lost at 300 K. Another order, even of nearly the same energy, can halve or double a heavy mass.", "Values are capped at 50 mₑ. A heavier mass is only rough, and the interpolation's noise can make it far too light.", "These masses can depend strongly on the U, and with the same U two codes differed by a quarter in one of our tests. Real carriers in such a crystal may hop as small polarons, which are left out.", "Coordinates of k are in the reciprocal axes of the conventional cell.", "The remaining notes are on the crystal's structure and ground state.", "r²SCAN binds monovalent Cu in oxides too weakly against divalent Cu and the metal, by about 0.1 eV for each Cu atom in our test against measurement. So it makes Cu₂O unstable against CuO and Cu, though the real one is stable.", "r²SCAN+U can choose the wrong magnetic order, or give one to a crystal that really has none.", "A U can give moments to a compound with one d electron that really has none, as it does the metal SrVO₃, and VO₂, whose ions really pair."], "caution": "Some of these results are doubtful; see the notes after them.", "values": {"electron_mass_mₑ": "over 50", "electron_masses_by_direction_mₑ": {"in the ab plane": "over 50", "along c": "over 50"}, "electron_density_of_states_mass_mₑ": 14, "effective_density_of_conduction_states_at_300_K_per_cm3": 1.4e+21, "conduction_bottom_at": "zone-boundary point k = (0, 0.5, 1)", "distance_to_the_next_conduction_band_of_its_spin_eV": 0.07, "distance_to_the_conduction_bottom_of_the_other_spin_eV": 0.12, "hole_mass_mₑ": "over 50", "hole_masses_by_direction_mₑ": {"in the ab plane": "over 50", "along c": "over 50"}, "hole_density_of_states_mass_mₑ": 32, "effective_density_of_valence_states_at_300_K_per_cm3": 4.6e+21, "valence_top_at": "zone-boundary point k = (0.5, 0, 0.5)", "distance_to_the_next_valence_band_of_its_spin_eV": 0.0, "distance_to_the_valence_top_of_the_other_spin_eV": 0.0}, "structure": {"cell": {"a": 8.612, "c": 21.101}, "sites": [["Cu", "3a", 0, 0, 0.0014], ["Cu", "3a", 0, 0, 0.494], ["Ti", "3a", 0, 0, 0.1356], ["Ti", "3a", 0, 0, 0.3506], ["Ti", "3a", 0, 0, 0.6357], ["Sb", "3a", 0, 0, 0.8526], ["P", "9b", 0.0001, 0.7085, 0.243], ["P", "9b", 0.0456, 0.373, 0.4099], ["O", "9b", -0.0058, 0.8082, 0.302], ["O", "9b", 0.0056, 0.8026, 0.1824], ["O", "9b", -0.0111, 0.1776, 0.6861], ["O", "9b", 0.022, 0.1846, 0.4118], ["O", "9b", 0.0287, 0.8421, 0.9142], ["O", "9b", 0.1495, 0.4627, 0.4722], ["O", "9b", 0.1655, 0.4679, 0.7409], ["O", "9b", 0.1596, 0.6754, 0.2438]], "relaxed_in": "r²SCAN+U (U = 1.4 eV on Ti)", "starting_structure": "a calculated one from the Materials Project"}, "ground_state": {"method": "r²SCAN+U", "program": "dft", "energy_above_hull_meV_per_atom": 59, "magnetic_order": "ferromagnetic", "kind_of_order_is_decided_in_this_method": false}, "notes_on_the_results": {"notes": ["Electrons, whose edge lies at the zone-boundary point k = (0, 0.5, 1): 120 mₑ in the ab plane and 55 along c, with a harmonic mean of 87. Their density-of-states mass, that of one band with both spins which would hold as many carriers as all their valleys do, is 14.3 mₑ. At the edge's own wavevector, the next band of its spin lies 0.10 eV higher. Among the states within 0.1 eV of the edge, that vertical distance falls to about 0.07 eV. The other spin's edge lies about 0.12 eV higher.", "Holes, whose edge lies at the zone-boundary point k = (0.5, 0, 0.5): 240 mₑ in the ab plane and 83 along c, with a harmonic mean of 150. Their density-of-states mass, that of one band with both spins which would hold as many carriers as all their valleys do, is 32.3 mₑ. At the edge's own wavevector, the next band of its spin lies 0.04 eV lower. Among the states within 0.1 eV of the edge, that vertical distance falls to zero. The other spin's edge lies at about the same level.", "HSE06 puts the valence top at zone-boundary point k = (0, 0.5, 1), so the holes' masses may differ from these.", "The gap of these bands, 0.47 eV, is well under HSE06's, 1.34, but HSE06 can overstate the gaps of such compounds, so either may be the nearer.", "The real crystal may be a metal, without these band edges.", "A check of the slopes at some points suggests that the interpolation makes the holes about 11% too heavy.", "The remaining notes are on the crystal's structure and ground state.", "The magnetic order is undecided, since the lowest states are too close to rank with confidence. The spins lie 8.6 Å or more apart and hardly couple, so they would be paramagnetic at all but the lowest temperatures."], "on_the_method": {"known_error": "We have no test on magnets or on bands as narrow as its electrons' and holes', whose masses depend strongly on the functional and the U, and whose real carriers often hop as small polarons."}}, "run_times": {"this_property": ["r²SCAN+U single point with band energies, 4 runs (36 atoms, 98 k-points, spin-polarised): from 58 s (bands at 23 k-points) to 5.4 min (bands at 320 k-points) on 16 vCPUs (AMD EPYC), summing to 13 min.", "BoltzTraP2, band interpolation and Boltzmann transport (36 atoms, 25 bands, 95 irreducible k-points): 8 s on 4 vCPUs (AMD EPYC).", "Together these used 3.5 vCPU-hours."]}}